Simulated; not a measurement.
{"formula": "Sr3As2O", "space_group": "Pbam", "property": "relaxed structure and formation energy", "method": {"name": "r²SCAN+rVV10", "program": "dft"}, "notes": ["The hull is built from a list of measured and predicted phases of these elements, in the same method. Most of those were relaxed by a learned potential and then loosely by DFT, which in a few left the potential's cell as it was.", "A label such as Sr1 counts that element's sites, in the structure's order.", "The formation energy is relative to fcc Sr (ferromagnetic in r²SCAN+rVV10, unlike the real metal; the moments lower that metal by about 8 meV per Sr atom), grey As and O₂ molecules.", "Our list of phases has no other structure of this formula, so none was compared."], "caution": "Some of these results are doubtful; see the notes after them.", "structure": {"cell": {"a": 11.026, "b": 11.139, "c": 4.761}, "sites": [["Sr", "4g", 0.0162, 0.1781, 0], ["Sr", "4g", 0.1812, 0.5078, 0], ["Sr", "4h", 0.2452, 0.7425, 0.5], ["As", "4h", 0.0095, 0.3889, 0.5], ["As", "4h", 0.1112, 0.984, 0.5], ["O", "4g", 0.2366, 0.2137, 0]], "relaxed_in": "r²SCAN+rVV10", "before_relaxation": {"source": "a guess, made by putting other elements into a known structure and scaling its cell", "space_group": "Pbam", "cell": {"a": 11.432, "b": 11.622, "c": 4.694}, "sites": [["Sr", "4g", 0.0273, 0.1739, 0], ["Sr", "4g", 0.1805, 0.5152, 0], ["Sr", "4h", 0.2441, 0.7412, 0.5], ["As", "4h", 0.0111, 0.3874, 0.5], ["As", "4h", 0.1127, 0.9817, 0.5], ["O", "4g", 0.2293, 0.1977, 0]]}}, "values": {"formation_energy_eV_per_atom": -1.848, "energy_above_hull_meV_per_atom": 31, "cohesive_energy_eV_per_atom": 4.32, "band_gap_eV": 0.93, "gap_is_direct": false, "least_direct_gap_eV": 1.16, "density_g_per_cm3": 4.87, "volume_Å3_per_atom": 24.36, "magnetic_order": "none", "dimensions_of_bonding": 3, "is_polar": false, "nearest_neighbours_Å": {"Sr–O": 2.41, "As–As": 2.48}, "neighbours": {"Sr1": "2 O at 2.46 and 3.31 Å and 6 As (2 at 3.30, 2 at 3.34 and 2 at 3.38 Å)", "Sr2": "2 O at 2.47 and 3.33 Å and 6 As (2 at 3.31, 2 at 3.32 and 2 at 3.38 Å)", "Sr3": "2 O at 2.41 Å (162° apart) and 4 As at 3.07 to 3.29 Å [SrO₂As₄ octahedron, angles 81 to 99°]", "As1": "1 As at 2.48 Å and 8 Sr at 3.16 to 3.38 Å", "As2": "1 As at 2.48 Å and 8 Sr at 3.07 to 3.38 Å", "O": "6 Sr (4 at 2.41 to 2.47 and 2 at 3.31 to 3.33 Å)"}, "shortest_distances_of_other_pairs_Å": {"Sr–Sr": 3.61}, "lowest_mixture_of_other_formulas": [{"formula": "SrAs", "space_group": "P-62m", "share_of_atoms": 0.667, "formation_energy_eV_per_atom": -1.297, "structure_is_from": "the Materials Project"}, {"formula": "SrO", "space_group": "Fm-3m", "share_of_atoms": 0.333, "formation_energy_eV_per_atom": -3.043, "structure_is_from": "the Materials Project"}], "energy_above_that_mixture_meV_per_atom": 31}, "notes_on_the_results": {"notes": ["DFT reaches this structure both by itself and after a learned potential has taken the relaxation's first steps. No distortion of lower symmetry was looked for, except any that an order of spins or orbitals brings, so the crystal may be unstable against one.", "Through their 6 As and 2 O, Sr1 and Sr2 each share faces with 11 Sr, edges with 2 Sr, and corners with 14 Sr. Through its 4 As and 2 O, Sr3 shares faces with 8 Sr, and corners with 14 Sr (Sr–O/As–Sr 121 to 162°).", "No moments survive from a start with parallel spins.", "The band gap is indirect, from Γ to a point near k = (0.27, 0.5, 0). The least direct gap lies at a point near k = (0, 0.46, 0). Here k is in the reciprocal axes of the conventional cell.", "At its size, the gap in r²SCAN+rVV10 is typically 20 to 40% too narrow, by our tests, and can be under half the real one."], "on_the_method": {"known_error": "On compounds with a large volume per atom in our tests, it missed measured formation enthalpies by 0.06 eV per atom and volumes by 1.7% on average. Its competing phases and elements may have used any of our builds. Put on one zero, their energies agreed within 0.13 meV per atom in nine of ten, but about one magnetic run in fifty ended in another state."}}, "run_times": {"relaxation_and_ground_state": ["The learned potential PET-MAD, first guess at the structure, which DFT may not use (24 atoms): 12 s on 4 vCPUs (AMD EPYC).", "r²SCAN+rVV10 single point, 2 runs (24 atoms, 16 k-points, spin-polarised): 28 to 35 s each on 4 vCPUs (AMD EPYC).", "r²SCAN+rVV10 single point (24 atoms, 72 k-points): 18 s on 16 vCPUs (AMD EPYC).", "r²SCAN+rVV10 relaxation, 2 runs (24 atoms, 16 k-points, 6 steps): 14 s each on 16 vCPUs (AMD EPYC).", "r²SCAN+rVV10 single point with band energies, 4 runs (24 atoms, 16 k-points): from 10 s (bands at 7 k-points) to 24 s (bands at 55 k-points) on 16 vCPUs (AMD EPYC), summing to 57 s.", "r²SCAN+rVV10 single point with band energies (24 atoms, 16 k-points, bands at 5 k-points): 19 s on 4 vCPUs (AMD EPYC).", "Together these used 34 vCPU-minutes."]}}